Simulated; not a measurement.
{"formula": "In2O3", "space_group": "Ia-3", "property": "a dopant's or impurity's charge states, levels and formation energy", "of": {"defect": "interstitial F"}, "series": ["Guests between the atoms in In2O3 (Ia-3)", "F between the atoms in different crystals"], "results": {"r²SCAN": {"method": {"name": "r²SCAN supercell at one k-point, searched from several starting structures in PBEsol, corrected for its size, and set against HSE06's band edges, with the energies of the states that are stable or nearly so from a larger supercell of 160 atoms", "program": "VASP 6.6.1 for the supercells and the alignment of the band edges, and our DFT code for the host's permittivities, gap in HSE06 and competing phases, with our own scripts for the search, the relaxations and the size correction", "known_error": "As it's run here, against 10 measured levels of interstitials (all in Si or Ge), this method was 0.08 eV off on average, or 7% of the gap (18% at worst), where guessing mid-gap is 27% off. Any that it didn't find in the gap (2) count as at its edge. That passed our mark. The tests of the method as it's run here weren't blind: the calculation, and our rules for which values count, were refined after results on those cases had been seen, though nothing was fitted to them. Formation energies were checked only for 8 interstitial 3d metals in Si, and were 0.43 eV (16%) from measured ones on average, and mostly too low.", "formation_energies": "They are VASP's, all shifted by under 0.01 eV, which is our DFT code's difference from it on single points at a charge of −1, each with its own elements. That is because VASP's PAW files here are lighter."}, "values": {"host_band_gap_in_HSE06_eV": 2.6, "further_charges_may_be_stable": true, "transition_levels": [{"charges": "+1/-1", "above_valence_band_eV": 1.29, "below_conduction_band_eV": 1.31}], "formation_energy_with_fermi_level_at_valence_band_top_eV": {"+1": 0.92, "-1": 3.5}, "formation_energy_with_fermi_level_in_mid_gap_eV": 2.2, "growth_for_these_energies": {"favours_the_defect": "most", "chemical_potentials_from_elements_at_0_K_eV": {"F": -2.84}, "in_equilibrium_with": ["O₂ gas at 1000 K and 1 bar", "solid InOF from the Materials Project"]}}, "bader_charges": {"method": "Bader's partition of r²SCAN's density in our DFT code, on VASP's structures and spins, in units of e. They are usually much smaller than formal charges.", "by_the_cell's_charge": {"+1": {"guest": -0.81, "nearest_neighbours": [{"element": "In", "count": 4, "mean_charge": 1.98, "in_the_perfect_crystal": 1.96}, {"element": "O", "count": 3, "mean_charge": -1.09, "in_the_perfect_crystal": -1.3}]}, "−1": {"guest": -0.81, "nearest_neighbours": [{"element": "In", "count": 4, "mean_charge": 1.99, "in_the_perfect_crystal": 1.96}, {"element": "O", "count": 6, "mean_charge": -1.3, "in_the_perfect_crystal": -1.3}]}}}, "second_code": {"method": "Our DFT code repeated the stable states in r²SCAN as single points on VASP's structures and spins, with its own PAW files and its own energies of the elements. It then searched each for a lower electronic state, with the spin free and the atoms held. The structures, the band edges, any change in a larger supercell and any hydrogen-like estimate are taken from the first calculation, so those aren't checked.", "levels_above_valence_band": {"(+1/−1)": {"VASP_eV": 1.29, "dft_eV": 1.33, "difference_as_percent_of_the_gap": 1.3}}, "formation_energy_from_the_elements_in_mid_gap": {"VASP_eV": -0.64, "dft_eV": -0.64, "difference_as_percent": 0.5}, "search_by_charge": {"+1": "It found no state more than 0.05 eV lower.", "−1": "It found no state more than 0.05 eV lower."}}}, "HSE06": {"method": {"name": "HSE06 supercell at one k-point, with the atoms relaxed from where r²SCAN left them after a search in PBEsol, and corrected for its size, with r²SCAN's changes of energy in a larger supercell of 160 atoms", "program": "Our DFT code, after the semilocal runs in VASP 6.6.1, with our own scripts for the search, the relaxations and the size correction", "known_error": "As it's run here, against 9 measured levels of interstitials (all in Si or Ge), this method was 0.13 eV off on average, or 12% of the gap (28% at worst), where guessing mid-gap is 26% off. Any that it didn't find in the gap (2) count as at its edge. That missed our pass mark, since it lacked over a fifth of the levels. It gave no value for 1 more. The tests of the method as it's run here weren't blind: the calculation, and our rules for which values count, were refined after results on those cases had been seen, though nothing was fitted to them."}, "values": {"host_band_gap_eV": 2.61, "further_charges_may_be_stable": true, "transition_levels": [{"charges": "+1/-1", "above_valence_band_eV": 1.42, "below_conduction_band_eV": 1.19}]}}, "DD-RSH-CAM": {"method": {"name": "DD-RSH-CAM supercell at one k-point, with the atoms relaxed from where r²SCAN left them after a search in PBEsol, and corrected for its size, with r²SCAN's changes of energy in a larger supercell of 160 atoms", "program": "Our DFT code, after the semilocal runs in VASP 6.6.1, with our own scripts for the search, the relaxations and the size correction", "known_error": "As it's run here, against 9 measured levels of interstitials (all in Si or Ge), this method was 0.23 eV off on average, or 20% of the gap (54% at worst), and mostly too high, where guessing mid-gap is 26% off. Any that it didn't find in the gap (2) count as at its edge. That missed our pass mark, since it lacked over a fifth of the levels. It gave no value for 1 more. The tests of the method as it's run here weren't blind: the calculation, and our rules for which values count, were refined after results on those cases had been seen, though nothing was fitted to them."}, "values": {"host_band_gap_eV": 3.68, "further_charges_may_be_stable": true, "transition_levels": [{"charges": "+1/-1", "above_valence_band_eV": 2.31, "below_conduction_band_eV": 1.37}]}}}, "formation_energy_from_the_elements_in_mid_gap": {"about": "The guest comes from its element at 0 K, and any atom that it replaces returns to its own, so no compound limits their chemical potentials. The Fermi level is in the middle of HSE06's gap, and each method has its own lowest charge there. The elements have r²SCAN's structures and magnetic orders in each method, but for weak moments and moves worth under 0.05 eV, and any change that r²SCAN found in a larger supercell is added in each. Unless it's noted otherwise, the r²SCAN and rev-vdW-DF2 values are VASP's, shifted by our DFT code's difference from it on single points in r²SCAN. The HSE06 value comes from the same code and supercells as its levels, with no dispersion forces. The rev-vdW-DF2 value comes from single points in VASP on r²SCAN's structures and spins, at each charge within 0.5 eV of the lowest in r²SCAN. HSE06's and rev-vdW-DF2's formation energies haven't been checked against measurements. The charge in mid-gap is −1 in r²SCAN, +1 in rev-vdW-DF2.", "r²SCAN": {"program": "VASP, shifted towards our DFT code", "charge": -1, "energy_eV": -0.64}, "HSE06": {"no_value": "It isn't settled in this method."}, "rev-vdW-DF2": {"program": "VASP, shifted towards our DFT code", "charge": 1, "energy_eV": -0.46}, "agreement": {"on_the_sign": "they agree", "spread_eV": 0.18}}, "explaining_quantities": {"about": "These are for the first supercell, and the charges that came out stable, except those whose energy is only an estimate. Each functional relaxes from the last one's structure, and stops once it's predicted to gain under 8 meV more (16 in r²SCAN, after its first step), so distances may be a few hundredths of an Å off its own minimum, or still the last one's. One k-point can split bonds that should be equal, by as much as 6% for a soft centre in a narrow gap, and so a splitting of that size doesn't show a real distortion. A guest's move off its site may be false too. Orbitals are Kohn–Sham ones at the supercell's one k-point, which misses the band edges, and count from that functional's own valence-band top with no correction for the cell's charge, so they aren't transition levels. The nearest atoms needn't all be bonded.", "host_band_edges_on_r²SCAN's_structure_with_the_mean_potentials_aligned": {"r²SCAN": {"valence_band_top_eV": 0.0, "conduction_band_bottom_eV": 1.66}, "HSE06": {"valence_band_top_eV": -0.75, "conduction_band_bottom_eV": 1.85}}, "host_static_permittivity_in_r²SCAN_principal_values": [10.5, 10.5, 10.5], "r²SCAN": {"moments_and_shares": "within VASP's atomic spheres", "by_charge": {"+1": {"nearest_atoms_Å": {"In": [2.23, 2.25, 2.33, 2.42], "O": [2.67, 2.7, 2.7, 2.77]}, "largest_move_of_a_host_atom_Å": 2.59, "the_cell's_moment_μB": 0, "highest_filled_orbital": {"eV": 0.34, "percent_on_the_guest": 0}, "lowest_empty_orbital": {"eV": 2.54, "percent_on_the_guest": 0}}, "-1": {"nearest_atoms_Å": {"In": [2.24, 2.24, 2.24, 2.37], "O": [2.44, 2.44, 2.44, 2.52, 2.52, 2.52]}, "largest_move_of_a_host_atom_Å": 0.19, "the_cell's_moment_μB": 0, "highest_filled_orbital": {"eV": 0.22, "percent_on_the_guest": 4}, "lowest_empty_orbital": {"eV": 2.71, "percent_on_the_guest": 0}}}}, "HSE06": {"moments_and_shares": "Hirshfeld's and Voronoi's, in our DFT code", "by_charge": {"+1": {"nearest_atoms_Å": {"In": [2.23, 2.24, 2.35, 2.44], "O": [2.7, 2.71, 2.71, 2.78]}, "largest_move_of_a_host_atom_Å": 2.62, "the_cell's_moment_μB": 0, "highest_filled_orbital": {"eV": 0.25, "percent_on_the_guest": 0}, "lowest_empty_orbital": {"eV": 3.5, "percent_on_the_guest": 1}}, "-1": {"nearest_atoms_Å": {"In": [2.23, 2.23, 2.23, 2.38], "O": [2.44, 2.44, 2.44, 2.52, 2.52, 2.52]}, "largest_move_of_a_host_atom_Å": 0.2, "the_cell's_moment_μB": 0, "highest_filled_orbital": {"percent_on_the_guest": 3}, "lowest_empty_orbital": {"eV": 3.66, "percent_on_the_guest": 0}}}}, "DD-RSH-CAM": {"moments_and_shares": "Hirshfeld's and Voronoi's, in our DFT code", "by_charge": {"+1": {"nearest_atoms_Å": {"In": [2.23, 2.24, 2.35, 2.43], "O": [2.7, 2.71, 2.71, 2.77]}, "largest_move_of_a_host_atom_Å": 2.63, "the_cell's_moment_μB": 0, "highest_filled_orbital": {"eV": 0.16, "percent_on_the_guest": 0}, "lowest_empty_orbital": {"eV": 4.61, "percent_on_the_guest": 1}}, "-1": {"nearest_atoms_Å": {"In": [2.22, 2.23, 2.23, 2.38], "O": [2.45, 2.45, 2.45, 2.52, 2.52, 2.52]}, "largest_move_of_a_host_atom_Å": 0.19, "the_cell's_moment_μB": 0, "highest_filled_orbital": {"eV": 0.12, "percent_on_the_guest": 2}, "lowest_empty_orbital": {"eV": 4.76, "percent_on_the_guest": 0}}}}}, "structure": {"host": {"relaxed_in": "r²SCAN", "relaxed_by": "our DFT code", "cell": {"a": 10.157}, "sites": [["In", "8a", 0, 0, 0], ["In", "24d", 0.2839, 0, 0.25], ["O", "48e", 0.0954, 0.1401, 0.6322]], "starting_structure": "a measured one from the Crystallography Open Database"}, "defect_in_r²SCAN": {"supercell_vectors_Å": [[0.0, 0.0, -10.157], [0.0, 10.157, 0.0], [10.157, 0.0, 0.0]], "the_16_nearest_atoms_from_the_guest_by_charge_Å": {"+1": [["In", -1.23, 1.63, -0.9], ["In", -0.7, -1.38, 1.64], ["In", 1.62, -1.28, -1.08], ["In", 1.61, 1.32, 1.23], ["O", 0.26, 1.34, -2.3], ["O", 0.57, 0.13, 2.64], ["O", 0.59, -2.61, 0.33], ["O", 0.17, 2.74, 0.37], ["O", 2.82, -0.26, 0.38], ["O", -2.16, 0.05, -1.92], ["O", -2.19, -2.23, 0.42], ["O", 0.23, -2.2, -2.43], ["O", -2.19, -0.29, 2.65], ["O", 2.6, 0.14, -2.41], ["O", -2.66, 2.45, 0.38], ["In", -0.98, -3.43, -1.01]], "-1": [["In", 1.05, 1.41, -1.39], ["In", -1.39, 1.04, 1.41], ["In", 1.41, -1.39, 1.04], ["In", -1.37, -1.37, -1.37], ["O", -0.57, 2.37, -0.08], ["O", 2.37, -0.09, -0.57], ["O", -0.08, -0.57, 2.37], ["O", -2.51, 0.01, -0.09], ["O", 0.01, -0.09, -2.51], ["O", -0.09, -2.52, 0.01], ["O", 2.27, 2.66, -0.01], ["O", -0.01, 2.27, 2.66], ["O", 2.66, -0.01, 2.27], ["In", 0.73, 3.65, 1.08], ["In", 3.65, 1.08, 0.72], ["In", 1.08, 0.72, 3.65]]}}}, "notes": {"on all the methods": ["Charges from +1 to −1 were calculated, in a supercell of 80 atoms whose images lie 10.2 Å apart. There, at one mean-value k-point, away from Γ, VASP relaxed 47 defect structures with PBEsol, and then, with r²SCAN, the best at each charge that the defect held. A relaxation stops, often at its first step in the second functional, once it is predicted to gain under 4 meV more in the first or 8 meV in the second (16 after its first step), and that gain is counted. One that runs out of steps may have up to 50 meV left. The size correction (after Kumagai and Oba) uses a static permittivity of 10.5. Of the structures in PBEsol, 12 began from random places, at a charge of −1. Where PBEsol left other forms near the best there, the lowest few were relaxed in r²SCAN too. Next, four in PBEsol began from the best structure of a nearby charge. Last, at +1, 15 in PBEsol began with two of the host's O atoms joined, which led to a lower state at a charge of +1. That stage, with its finds carried to nearby charges, lowered the first supercell's own state by 1.98 eV at +1.", "Only its likeliest places and some random ones were calculated, so a lower one may have been missed.", "A guest that takes a host atom's site, and leaves that atom between the others, can count as this defect too, but the search often misses such forms. The values aren't compared with those of the two as separate defects, which may cost less.", "At a charge of +1 it has in effect taken one O's site in the first supercell, so the atom without a site is the host's.", "Only the nearest neighbours are listed, so longer bonds may be left out.", "Every value leaves out spin–orbit coupling, which in r²SCAN hardly changes the host's gap.", "The host was relaxed with its symmetry kept. On a coarser k-mesh that both codes took, VASP's gap with the supercell's PAW files differs from our DFT code's in HSE06 by +0.003 eV (+0.1%), and in DD-RSH-CAM by −0.003 eV (−0.1%).", "DD-RSH-CAM's share of exact exchange comes from the electronic permittivity in r²SCAN, and wasn't made self-consistent. Fitted to the screening in the random-phase approximation on r²SCAN's bands, its inverse range is 1.40 Å⁻¹.", "The search can still miss a lower structure. In 91 settled defects of a random sample, twelve further random starting structures at each charge that they held lowered the least energy at some Fermi level by over 0.1 eV in 11, in r²SCAN's first supercell. The median of those falls was 0.4 eV (17% of the gap), and the largest 1.9 eV. Counting unstable charges too, 27 of 424 states fell by over 0.1 eV. This record's values include no such further random structures.", "To scale any error here, 0.1 eV is 3.8% of this crystal's gap in HSE06. The tests and other runs of ours that the methods' notes cite mostly used earlier builds of the programs."], "on r²SCAN": ["Aligned by the mean electrostatic potential, HSE06's valence-band top lies 0.75 eV below r²SCAN's, and its conduction-band bottom 0.19 eV above r²SCAN's, whose gap is 1.66 eV with the supercell's settings. Unless it is said below, a deep level stays put while those edges move, so its depth changes by that edge's shift.", "With r²SCAN, VASP also relaxed the states that are stable or nearly so in a larger supercell, of 160 atoms whose images lie 14.4 Å apart, and corrected them likewise. That changed their energies by +0.02 eV at +1, +0.05 eV at 0, +0.11 eV at 0 with the hole trapped and −0.13 eV at −1. The results include those changes, while the structures and the relaxation that follows a capture are the first cell's. Any other charge takes the change of the nearest one that was repeated without a trapped carrier. Counting from the valence-band top, the first cell alone gave (+1/−1) at 1.36 eV.", "The level (+1/−1) takes more than one electron at once (negative U), and there the charge 0 lies 0.17 eV higher with its hole self-trapped (and its self-interaction taken out).", "At a charge of −1, it has 4 In at 2.24 to 2.37 Å and 6 O at 2.44 to 2.52 Å. At a charge of +1, it has 4 In at 2.23 to 2.42 Å and 3 O at 2.67 to 2.70 Å, and one O atom has moved 2.6 Å away from it, and two O have formed a bond of 1.49 Å.", "From its element at 0 K, whatever else that would form, it costs 2.84 eV less.", "The following capture's numbers are only for information, and aren't settled, since one of its two states is never stable. At a charge of 0 the defect can capture an electron from the conduction-band bottom, which frees 1.49 eV. Of that relaxation, 0.26 eV is the correction for the cell's size, mostly for the ions' polarisation beyond it. The motion and its forces are only those within the cell. By the forces that set off that motion, the phonons' mean energy is 40 meV, and so the Huang–Rhys factor is 33. That makes the band 0.54 eV wide at half its height in the cold, and 0.67 eV at 300 K. The two states' parabolas cross 0.01 eV up, which is the classical barrier to capture without light. Any error in HSE06's gap passes into these energies. This capture is at the level (0/−1), 1.12 eV above the valence-band top and 1.49 eV below the conduction-band bottom. That isn't among the levels above, since the state at a charge of 0 misses being stable by 0.17 eV where it comes nearest. In that state the hole traps itself. 74% of its orbital is on one O, with 10% on one F nearby. The O's 4 bonds to In, of 2.10 to 2.29 Å, lengthen by between 0.00 and 0.81 Å. The O moves 0.59 Å relative to those neighbours.", "The search stops at a charge of +1, though the defect may have more electrons to lose. So a level may be missing, and the formation energy too high where the Fermi level is low.", "With the Fermi level at the valence-band top, the formation energy is 2.38 eV at a charge of 0. By these runs that charge is never stable.", "F₂ and O₂ are taken as no richer than at 1000 K and 1 bar, and all else is at 0 K.", "HSE06 often makes so wide a gap too narrow, by a few tenths of an eV or, in the widest, by over 2 eV, so levels may lie further from one edge or both than is given, and one just inside the true gap may be missed. The edges' error also passes into the formation energies of charged states, and of those with a shallow or localised carrier.", "The chemical potentials rest on energies at 0 K in r²SCAN, by our DFT code, of the elements, the host and any competing phases, each relaxed within its symmetry and searched for lower magnetic states in small cells. Those phases were picked from lists of known and predicted crystals by earlier calculations and learned potentials' estimates, so one may have been missed. Unmeasured cells that seem to be only the host with a little of the guest weren't counted.", "Between the charges +1 and −1 this F's Bader charge changes by only 0.01 e, so the carriers that make that difference probably lie mostly on the host's atoms."], "on HSE06": ["Our DFT code then relaxed the perfect cell and four of the defect's structures in HSE06, on the same lattice. The perfect cell's atoms hardly moved. The valence-band top and the gap of 2.61 eV are HSE06's by our DFT code for the crystal's own cell, whose atoms were relaxed likewise, but on a k-mesh and with its symmetry kept. That hardly changed the gap.", "At each structure's end our DFT code searched for a lower electronic state, with the net spin free. The atoms were held in that search, so it can miss a state that is lower only once they have moved. For the states that count it found none more than 0.03 eV lower.", "With r²SCAN, VASP also relaxed the states that are stable or nearly so in a larger supercell, of 160 atoms whose images lie 14.4 Å apart, and corrected them likewise. That changed their energies by +0.02 eV at +1, +0.11 eV at 0 and −0.13 eV at −1. HSE06 wasn't run in that cell, and its energies at those charges are given the same changes. Any other charge takes the change of the nearest one that was repeated without a trapped carrier. Where its own hole is spread and not trapped, that state takes the change of the one without it.", "As the Fermi level rises through the gap, the defect's charge goes from +1 to −1. (+1/−1) lies 1.42 eV above the valence-band top and 1.19 eV below the conduction-band bottom. It takes more than one electron at once (negative U), and there the charge 0 lies 0.57 eV higher.", "Counting from the valence-band top, the study from r²SCAN's energies, in the same gap, has (+1/−1) at 1.29 eV.", "At a charge of −1, it has 4 In at 2.23 to 2.38 Å and 6 O at 2.44 to 2.52 Å. At a charge of +1, it has 4 In at 2.23 to 2.44 Å and 3 O at 2.71 Å, and one O atom has moved 2.6 Å away from it, and two O have formed a bond of 1.46 Å.", "The defect's own relaxation in HSE06 gained 0.03 eV at +1, 0.03 eV at 0 and 0.01 eV at −1.", "The search stops at a charge of +1, though the defect may have more electrons to lose. So a level may be missing where the Fermi level is low.", "HSE06 often makes so wide a gap too narrow, by a few tenths of an eV or, in the widest, by over 2 eV, so levels may lie further from one edge or both than is given, and one just inside the true gap may be missed."], "on DD-RSH-CAM": ["Our DFT code then relaxed the perfect cell and four of the defect's structures in DD-RSH-CAM, on the same lattice. The perfect cell's atoms moved by up to 0.01 Å, which gained 0.03 eV, and the defect's structures were given the same moves beforehand. The valence-band top and the gap of 3.68 eV are DD-RSH-CAM's by our DFT code for the crystal's own cell, whose atoms were relaxed likewise, but on a k-mesh and with its symmetry kept. That hardly changed the gap. DD-RSH-CAM's share of exact exchange falls from 100% at short range to 23% at long range, which is the inverse of the crystal's electronic permittivity, and is half way between at 0.3 Å.", "At each structure's end our DFT code searched for a lower electronic state, with the net spin free. The atoms were held in that search, so it can miss a state that is lower only once they have moved. For the states that count it found none more than 0.03 eV lower.", "With r²SCAN, VASP also relaxed the states that are stable or nearly so in a larger supercell, of 160 atoms whose images lie 14.4 Å apart, and corrected them likewise. That changed their energies by +0.02 eV at +1, +0.11 eV at 0 and −0.13 eV at −1. DD-RSH-CAM wasn't run in that cell, and its energies at those charges are given the same changes. Any other charge takes the change of the nearest one that was repeated without a trapped carrier. Where its own hole is spread and not trapped, that state takes the change of the one without it.", "As the Fermi level rises through the gap, the defect's charge goes from +1 to −1. (+1/−1) lies 2.31 eV above the valence-band top and 1.37 eV below the conduction-band bottom. It takes more than one electron at once (negative U), and there the charge 0 lies 0.36 eV higher.", "Counting from the valence-band top, the study from r²SCAN's energies, in HSE06's gap of 2.6 eV, has (+1/−1) at 1.29 eV. That puts (+1/−1) 1.31 eV below HSE06's conduction-band bottom.", "At a charge of −1, it has 4 In at 2.22 to 2.38 Å and 6 O at 2.45 to 2.52 Å. At a charge of +1, it has 4 In at 2.23 to 2.43 Å and 3 O at 2.71 Å, and one O atom has moved 2.6 Å away from it, and two O have formed a bond of 1.45 Å.", "The defect's own relaxation in DD-RSH-CAM gained 0.06 eV at +1, 0.05 eV at 0 and 0.02 eV at −1.", "The following capture's numbers are only for information, and aren't settled, since one of its two states isn't counted as stable. At a charge of 0 the defect can capture an electron from the conduction-band bottom, which frees 1.73 eV. The atoms then move, by 5.7 amu^½ Å in mass-weighted distance, and give 1.68 eV to phonons, so the emission peaks at 0.05 eV. Of that relaxation, 0.29 eV is the correction for the cell's size, mostly for the ions' polarisation beyond it. The motion and its forces are only those within the cell. By the forces that set off that motion, the phonons' mean energy is 44 meV, and so the Huang–Rhys factor is 38. That makes the band 0.64 eV wide at half its height in the cold, and 0.77 eV at 300 K. The two states' parabolas cross 0.00 eV up, which is the classical barrier to capture without light. Any error in DD-RSH-CAM's gap passes into these energies. This capture is at the level (0/−1), 1.95 eV above the valence-band top and 1.73 eV below the conduction-band bottom. That isn't among the levels above, since the state at a charge of 0 misses being stable by 0.36 eV where it comes nearest. In that state, with one unpaired electron and 86% of the atoms' spin on one O, it has 3 In at 2.12 to 2.55 Å and 3 O at 2.28 to 2.55 Å, and one O atom has moved 0.7 Å away from it.", "The search stops at a charge of +1, though the defect may have more electrons to lose. So a level may be missing where the Fermi level is low.", "In our tests on oxides of Zn, Cd or main-group metals, DD-RSH-CAM's gap was usually wider than the measured one, in nine of them by 0.7 eV on average. So this gap may be too wide, and levels may lie nearer one edge or both than is given."]}, "run_times": ["HSE06 single point, with a search for lower states, in our DFT code (80 atoms): 14 s on one H100.", "HSE06 relaxation, with a search for lower states, in our DFT code, 4 runs (80 to 81 atoms): 12 to 68 s each on one H200.", "HSE06 band edges of the host in our DFT code (40 atoms): 54 s on 16 vCPUs (AMD EPYC).", "HSE06 relaxation of the host's own cell in our DFT code (40 atoms): 105 s on 8 vCPUs (AMD EPYC).", "HSE06 band edges of the host in our DFT code (40 atoms): 225 s on 8 vCPUs (Intel Xeon).", "HSE06 relaxation, with a search for lower states, in our DFT code (81 atoms): 918 s on 8 vCPUs (Intel Xeon).", "DD-RSH-CAM single point, with a search for lower states, in our DFT code (80 atoms): 454 s on 8 vCPUs (AMD EPYC).", "DD-RSH-CAM relaxation, with a search for lower states, in our DFT code, 3 runs (80 to 81 atoms): 15 to 60 s each on one H200.", "DD-RSH-CAM band edges of the host in our DFT code (40 atoms): 102 s on 16 vCPUs (AMD EPYC).", "DD-RSH-CAM relaxation of the host's own cell in our DFT code (40 atoms): 226 s on 8 vCPUs (Intel Xeon).", "DD-RSH-CAM band edges of the host in our DFT code (40 atoms): 318 s on 8 vCPUs (AMD EPYC).", "DD-RSH-CAM relaxation, with a search for lower states, in our DFT code (81 atoms): 837 s on 8 vCPUs (AMD EPYC).", "DD-RSH-CAM relaxation, with a search for lower states, in our DFT code (81 atoms): 36 s on one H100.", "DD-RSH-CAM single point, with a search for lower states, in our DFT code (81 atoms): 16 s on one H200.", "HSE06 single point of a reference in our DFT code (2 atoms): 5 s on 8 vCPUs (AMD EPYC).", "r²SCAN single point, with a search for lower states, in our DFT code, 3 runs (80 to 81 atoms): 70 to 191 s each on 8 vCPUs (AMD EPYC, Intel Xeon).", "r²SCAN single point of a reference in our DFT code (2 atoms): 5 s on 8 vCPUs (AMD EPYC)."]}